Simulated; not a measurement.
{"formula": "Rb2SnBr6", "space_group": "Fm-3m", "property": "an insulator's quasiparticle gap, as photoemission measures it", "method": {"name": "a repeat of G₀W₀, starting from the crystal as relaxed in r²SCAN+rVV10", "program": "VASP 6.6.1", "settings": {"start": "r²SCAN"}, "as_run": ["G₀W₀ was repeated only on a coarser k-mesh and with the smaller bases, with no estimate of the repeat's own error. The corrections for finer meshes and for the largest basis are our DFT code's in both results, and are unchecked."], "by_quantity": ["band gap, least direct gap: G₀W₀ from r²SCAN"], "the_first_calculation_in_general": "One step of many-body perturbation theory corrects a starting functional's band edges for screened exchange and correlation. Excitons, phonons and spin–orbit coupling, which usually lower absorption edges, are left out. Started from r²SCAN it averaged 0.1 eV above 24 simple solids' measured gaps, and started from HSE06 0.3, scattering by 0.2. From r²SCAN, shallow filled d levels left gaps too narrow, by 1.4 eV in CuCl and 0.5 in ZnO, probably partly because our basis is incomplete. Our DFT code calculates the quasiparticle levels. Our own scripts extrapolate them in plane waves and k-points, interpolate the corrections onto the crystal's denser bands, and for heavy atoms may estimate spin–orbit coupling from its effect in r²SCAN."}, "caution": "Some of these results are doubtful; see the notes after them.", "values": {"band_gap_by_G₀W₀_from_r²SCAN_in_eV": 3.55, "least_direct_gap_by_G₀W₀_from_r²SCAN_in_eV": 3.56, "excess_of_the_least_direct_gap_over_the_band_gap_by_G₀W₀_from_r²SCAN_in_eV": 0.02}, "structure": {"cell": {"a": 10.588}, "sites": [["Rb", "8c", 0.25, 0.25, 0.25], ["Sn", "4a", 0, 0, 0], ["Br", "24e", 0.2468, 0, 0]], "relaxed_in": "r²SCAN+rVV10", "starting_structure": "a calculated one from the Materials Project"}, "notes_on_the_results": {"notes": ["VASP repeated G₀W₀ from r²SCAN on the ground state's structure, with its own PAW files, on 8 k-points. A band edge lies off that mesh, so the two codes are taken to differ there as they do on it. VASP also repeated the runs that extrapolate the basis, up to a cutoff of 165 eV in the screening, on a coarse mesh. The corrections for finer meshes and higher cutoffs are our DFT code's.", "Band gap by G₀W₀: 3.55 eV with VASP's runs in place of those of our DFT code, against 3.51 from our DFT code alone. The least direct gap is 3.56 eV, against 3.51.", "G₀W₀ was repeated only on a coarser k-mesh and with the smaller bases, with no estimate of the repeat's own error. The corrections for finer meshes and for the largest basis are our DFT code's in both results, and are unchecked."]}, "run_times": {"this_calculation": ["VASP, G₀W₀@r²SCAN quasiparticle energies with their ground state, 3 runs (9 atoms): from 6.5 min (4 k-points, 768 bands, 100 eV screening cutoff) to 19 min (2×2×2 k-mesh, 768 bands, 100 eV screening cutoff) on 16 vCPUs, summing to 33 min.", "VASP, G₀W₀@r²SCAN quasiparticle energies with their ground state (9 atoms, 4 k-points, 1,500 bands, 165 eV screening cutoff): 16 min on 60 vCPUs (Intel Xeon).", "Together these used 25 vCPU-hours."]}}